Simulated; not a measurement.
{"formula": "EuY(BO3)2", "space_group": "R-3", "property": "refractive index and optical absorption", "method": {"name": "r²SCAN by independent particles, moved to HSE06's gap, without excitons, local fields, phonons or spin–orbit coupling", "program": "dft", "known_error": "We have no test on magnets, and in our tests on 54 other crystals with direct gaps over 1.2 eV, it missed the refractive index measured below the gap by 3% on average."}, "notes": ["Spin–orbit coupling, which is left out, splits a partly filled f shell, and may change the gap and this spectrum markedly.", "The onsets share the error of HSE06's gap. We have no test on trivalent europium, whose empty 4f level may set the gap, and in our tests on three chalcogenides of divalent europium, whose gaps start from 4f levels, HSE06 was 1 to 1.5 eV narrower than the measured gap.", "Coordinates of k are in the reciprocal axes of the conventional cell.", "The remaining notes are on the crystal's structure and ground state.", "r²SCAN puts Eu's filled 4f levels too high, which narrows the gap of a compound of divalent Eu or closes it, and its volume can be 5% too small. It also binds trivalent Eu too weakly, by about 0.6 eV for each Eu atom beyond its usual error, in our test against measurement.", "Beside the open 4f shell of trivalent Ce, Eu or Yb, the gap in r²SCAN usually opens at the 4f levels, and was 4 to 8 times too narrow in our tests on five oxides.", "r²SCAN can choose the wrong magnetic order, or give one to a crystal that really has none."], "caution": "Some of these results are doubtful; see the notes after them.", "structure": {"cell": {"a": 5.009, "c": 16.936}, "sites": [["Eu", "3a", 0, 0, 0], ["Y", "3b", 0, 0, 0.5], ["B", "6c", 0, 0, 0.2483], ["O", "18f", 0.0081, 0.279, 0.2485]], "relaxed_in": "r²SCAN", "starting_structure": "a calculated one from the Alexandria database"}, "values": {"refractive_index_at_long_wavelengths": 1.77, "electronic_permittivity": 3.14, "refractive_index_at_589_nm": 1.82, "refractive_index_at_589_nm_by_polarisation": {"across c": 1.85, "along c": 1.75}, "birefringence_at_long_wavelengths": 0.107, "birefringence_at_589_nm": 0.139, "abbe_number": 17, "onset_of_direct_absorption_at_1_per_μm_eV": 3.09, "onset_above_band_gap_eV": 0.07, "onset_of_direct_absorption_at_10_per_μm_eV": 3.23, "direct_absorption_at_589_nm_per_μm": 0, "efficiency_of_an_ideal_solar_cell_0.5_μm_thick_by_direct_absorption_percent": 3.5}, "ground_state": {"method": "r²SCAN", "program": "dft", "energy_above_hull_meV_per_atom": 47, "magnetic_order": "ferromagnetic", "kind_of_order_is_decided_in_this_method": false}, "notes_on_the_results": {"notes": ["Every transition is moved up by 2.65 eV, which makes the least direct gap 3.07 eV, as in HSE06. The band gap in HSE06 is 3.02 eV, and without phonons nothing is absorbed between the two.", "The transition across r²SCAN's least direct gap, at the zone-boundary point k = (0, 0.5, 1), is forbidden or nearly so: its Kane energy 2|p|²/m is under 0.01 eV. No transition at that point up to 3.0 eV higher has a mean Kane energy of 1 eV.", "Some polarisation reaches 1 per μm at 3.07 eV, and at 3.16 eV all of them do, a spread of 0.09 eV.", "Up to 10 eV, the mean ε₂, smoothed by 0.1 eV, has peaks of 1.0 at 3.3 eV, 1.7 at 3.9 eV, 0.51 at 5.2 eV and 0.42 at 5.7 eV.", "Sunlight (AM1.5G) offers 1.8 mA/cm² above the band gap of 3.02 eV, of which a film 500 nm thick on a mirror, with no reflection at its front, absorbs 1.4 by direct transitions. With only the radiative loss of a perfect absorber with that gap, a film's efficiency would be 3.5%. That is as uncertain as the absorption near the edge.", "The shift exceeds the gap that it corrects, so the strength of the absorption near the edge is uncertain. Where that absorption is strong, the index is uncertain too, even at long wavelengths. In a magnet one shift for all transitions is crude, and those within an ion's own shell, which colour many such crystals, are missing. Its magnetic order, with its orbitals, has less symmetry than the given structure, and so adds to any difference between polarisations. Domains, or warmth, would average that part out. Local fields, which are strong in a molecule or a molecular ion, would lower the index most along its bonds, and can halve the birefringence. r²SCAN misplaces the f levels of Eu, so the transitions from or to them are unreliable.", "The order of its spins splits polarisations that the given structure makes alike, so the spread of the onsets is unsure, and the birefringence may owe something to that order.", "The remaining notes are on the crystal's structure and ground state.", "Its Eu has a moment of about 6 μB, which marks it as trivalent, or nearly so. The real trivalent ion has no moment in its ground state, since its orbital moment, which is left out here, cancels its spin. r²SCAN also puts its one empty majority-spin 4f level at or just above the Fermi level, which closes any real gap or makes it far too narrow.", "The magnetic order is undecided, since the lowest states are too close to rank with confidence.", "A distortion to a lower symmetry strains the crystal by up to 0.9% and shifts atoms by up to 0.02 Å, which is averaged out in the structure that is given."]}, "run_times": {"this_property": ["HSE06 single point with band energies (10 atoms, 60 k-points, bands at 8 k-points, spin-polarised): 42 s on 16 vCPUs (Intel Xeon).", "r²SCAN single point with independent-particle optics (10 atoms, 360 k-points, 180-point k-mesh for the optics, 84 bands, k·p interpolation between the k-points, spin-polarised): 40 s on 16 vCPUs (Intel Xeon).", "r²SCAN single point with independent-particle optics (10 atoms, 360 k-points, 1 k-point for the optics, 30 empty bands, spin-polarised): 2.1 min on 16 vCPUs (Intel Xeon).", "Together these used 55 vCPU-minutes."]}}